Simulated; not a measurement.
{"formula": "C17H15BrOS", "space_group": "P2_1", "property": "refractive index and optical absorption", "method": {"name": "r²SCAN+rVV10 by independent particles, moved to HSE06's gap, without excitons, local fields, phonons or spin–orbit coupling", "program": "dft", "known_error": "In our tests on three crystals of molecules or rare-gas atoms the refractive index was 6 to 9% too high, partly because their relaxed cells are denser than the measured ones."}, "notes": ["Local fields, which are strong in a molecule or a molecular ion, would lower the index most along its bonds, and can halve the birefringence, though they hardly changed a carbonate's.", "The onsets rest on HSE06's gap, which is too narrow in such crystals, and leave out excitons, which lower a real edge and so take back much of that error, or reverse it. In our two tests, that gap lay 0.3 and 0.4 eV above the measured edge of absorption.", "Coordinates of k are in the reciprocal axes of the conventional cell.", "The remaining notes are on the crystal's structure and ground state.", "In a crystal of molecules, the gap in r²SCAN+rVV10 was typically 35 to 45% narrower than by G₀W₀ in our tests."], "values": {"refractive_index_at_long_wavelengths": 1.9, "electronic_permittivity": 3.62, "refractive_index_at_589_nm": 2.01, "refractive_index_at_589_nm_by_polarisation": {"at 39° from a": 1.68, "along b": 1.91, "at 30° from c": 2.38}, "birefringence_at_long_wavelengths": 0.526, "birefringence_at_589_nm": 0.698, "abbe_number": 9.2, "onset_of_direct_absorption_at_1_per_μm_eV": 3.4, "onset_above_band_gap_eV": 0.09, "onset_of_direct_absorption_at_10_per_μm_eV": 3.42, "direct_absorption_at_589_nm_per_μm": 0, "efficiency_of_an_ideal_solar_cell_0.5_μm_thick_by_direct_absorption_percent": 1.3}, "structure": {"cell": {"a": 5.111, "b": 10.43, "c": 13.313, "beta": 99.36}, "sites": [["C", "2a", -0.0017, 0, 0.3098], ["C", "2a", 0.0305, 0.3196, 0.2481], ["C", "2a", 0.0621, 0.6312, 0.5394], ["C", "2a", 0.0922, 0.1568, 0.8731], ["C", "2a", 0.0754, 0.7721, 0.1186], ["C", "2a", 0.0799, 0.875, 0.1847], ["C", "2a", 0.1284, 0.5243, 0.6025], ["C", "2a", 0.1752, 0.0662, 0.2612], ["C", "2a", 0.1814, 0.6511, 0.4544], ["C", "2a", 0.2321, 0.9853, 0.1802], ["C", "2a", 0.2382, 0.786, 0.045], ["C", "2a", 0.3187, 0.4378, 0.5775], ["C", "2a", 0.3695, 0.5642, 0.4323], ["C", "2a", 0.3958, -0.005, 0.1062], ["C", "2a", 0.3981, 0.8946, 0.0377], ["C", "2a", 0.4396, 0.4573, 0.4928], ["C", "2a", 0.4352, 0.4016, 0.0452], ["H", "2a", 0.0347, 0.1106, 0.799], ["H", "2a", 0.0341, 0.8117, 0.8339], ["H", "2a", 0.073, 0.0871, 0.9324], ["H", "2a", 0.0886, 0.1976, 0.4443], ["H", "2a", 0.0963, 0.4172, 0.2669], ["H", "2a", 0.1317, 0.7954, 0.7114], ["H", "2a", 0.1246, 0.7325, 0.405], ["H", "2a", 0.3014, 0.1834, 0.8796], ["H", "2a", 0.2429, 0.7082, -0.009], ["H", "2a", 0.2638, 0.4638, 0.0236], ["H", "2a", 0.3733, 0.3548, 0.6253], ["H", "2a", 0.4143, 0.8901, 0.5259], ["H", "2a", 0.3635, 0.3071, 0.0632], ["H", "2a", 0.5193, 0.0791, 0.1032], ["H", "2a", 0.5488, 0.4394, 0.1159], ["O", "2a", 0.0618, 0.3833, 0.737], ["S", "2a", 0.3158, 0.2177, 0.2881], ["Br", "2a", 0.468, 0.0912, 0.6846]], "relaxed_in": "r²SCAN+rVV10", "starting_structure": "a measured one from the Crystallography Open Database"}, "ground_state": {"method": "r²SCAN+rVV10", "program": "dft", "energy_above_hull_meV_per_atom": 167, "magnetic_order": "none"}, "notes_on_the_results": {"notes": ["Every transition is moved up by 0.65 eV, which makes the least direct gap 3.40 eV, as in HSE06. The band gap in HSE06 is 3.32 eV, and without phonons nothing is absorbed between the two.", "The transition across r²SCAN+rVV10's least direct gap, at the zone-boundary point k = (0, 0, 0.5), is allowed: its Kane energy 2|p|²/m is 1.05 eV, as a mean over polarisations.", "The polarisations' onsets lie close together: their spread, from where one reaches 1 per μm to where all do, is 0.06 eV.", "Up to 10 eV, the mean ε₂, smoothed by 0.1 eV, has 5 peaks, of which the lowest in energy and the most prominent are 7.6 at 3.5 eV, 3.5 at 4.0 eV, 3.5 at 5.8 eV and 2.4 at 8.9 eV.", "The remaining notes are on the crystal's structure and ground state.", "Its volume ends 7% smaller than in the measured structure from which it began. The calculation leaves out thermal and zero-point expansion."]}, "run_times": {"this_property": ["HSE06 single point with band energies (70 atoms, 20 k-points, bands at 7 k-points): 2.0 min on 32 vCPUs (Intel Xeon).", "r²SCAN+rVV10 single point with independent-particle optics (70 atoms, 36 k-points, 18-point k-mesh for the optics, 271 bands, k·p interpolation between the k-points): 1.8 min on 16 vCPUs (Intel Xeon).", "r²SCAN+rVV10 single point with independent-particle optics (70 atoms, 36 k-points, 1 k-point for the optics, 98 empty bands): 1.9 min on 16 vCPUs (Intel Xeon).", "Together these used 2.0 vCPU-hours."]}}